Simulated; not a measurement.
{"formula": "Mg14SnBi", "space_group": "Amm2", "property": "orbital make-up of the electronic states", "method": {"name": "r²SCAN, with Löwdin's projections of the states", "program": "our DFT code", "known_error": "In our tests on 61 crystals, our DFT code and VASP agreed within 0.05 eV on a centre and 1 point on a share nine times in ten, but another choice of orbitals often changes a share by 10 to 60% of itself, and typically moves a centre by 0.1 eV, or by 0.3 for an early metal's d and 0.7 for a metal's p."}, "notes": ["Our DFT code projects the states on free atoms' orbitals, made orthogonal by Löwdin's method, and our own script averages over energy, so counts and shares are approximate.", "A shell's centre is the mean energy of the middle 80% of its filled states, over all its element's atoms, and its marks are the means around their 10% and 90% points. Its count includes its share of the bonds, so a formally empty shell has one too.", "Energies are from the Fermi level, and states are counted down to −17 eV. A shell may have gaps between its marks, so its centre is a mean and needn't be a level. Weight in a distant band can pull a mark far out, and the centre too.", "Densities of states are of both spins, and are converged to about 5%, except beside narrow peaks and in dips. Those at the Fermi level are averaged over about 0.1 eV, so beside a steep edge they take in its tail.", "These states are calculated without spin–orbit coupling, which would split Bi 6p and Sn 5p."], "caution": "Some of these results are doubtful; see the notes after them.", "structure": {"cell": {"a": 10.381, "b": 6.56, "c": 10.909}, "sites": [["Mg", "2a", 0, 0, -0.0006], ["Mg", "2a", 0, 0, 0.5], ["Mg", "4c", 0.2439, 0, 0.1744], ["Mg", "4c", 0.2486, 0, 0.6737], ["Mg", "4d", 0, 0.2493, 0.7505], ["Mg", "4e", 0.5, 0.2498, 0.2564], ["Mg", "8f", 0.2462, 0.2473, 0.4211], ["Sn", "2b", 0.5, 0, 0.5088], ["Bi", "2b", 0.5, 0, 0.0096]], "relaxed_in": "r²SCAN", "starting_structure": "a calculated one from the Alexandria database"}, "values": {"filled_shells": {"Sn 5s": {"electrons_per_atom": 1.8, "centre_eV": -7.25, "lower_mark_eV": -8.9, "upper_mark_eV": -2.4}, "Sn 5p": {"electrons_per_atom": 3.7, "centre_eV": -3.0, "lower_mark_eV": -5.6, "upper_mark_eV": -0.8}, "Bi 6s": {"electrons_per_atom": 1.9, "centre_eV": -11.4, "lower_mark_eV": -12.0, "upper_mark_eV": -5.3}, "Bi 6p": {"electrons_per_atom": 4.3, "centre_eV": -3.43, "lower_mark_eV": -6.0, "upper_mark_eV": -1.1}}, "states_at_the_fermi_level_per_eV_per_atom": 0.37, "mean_states_per_eV_per_atom_in_ranges_from_the_fermi_level": {"−1.5 to 0 eV": 0.36, "−0.3 to 0 eV": 0.37, "0 to 0.3 eV": 0.43, "0 to 1.5 eV": 0.44}, "shares_at_the_fermi_level_percent": {"Sn 5p": 8, "Bi 6p": 5, "Sn 5s": 1, "the rest": 86}, "states_at_the_fermi_level_per_eV_per_atom_of_its_element": {"Sn 5s": 0.049, "Sn 5p": 0.46, "Bi 6s": 0.027, "Bi 6p": 0.32}}, "ground_state": {"method": "r²SCAN", "program": "our DFT code", "energy_above_hull_meV_per_atom": 86, "magnetic_order": "none"}, "notes_on_the_results": {"notes": ["Within 1.5 eV of the Fermi level the density of states, per eV and atom and averaged over about 0.1 eV, is highest (0.47) at +1.30 eV. Within 1.5 eV of the Fermi level it is lowest (0.32) at −0.65 eV.", "The rest of the states lies in shells that aren't named, such as most elements' outer s, or in no orbital, as between the atoms. At the Fermi level it is so large that the named shells are a poor description. Most metals' empty p shells aren't projected on, so their neighbours' counts and shares take in part of that weight.", "The remaining notes are on the crystal's structure and ground state.", "Another structure of this formula, one from the Materials Project in space group P-6m2, lies 25 meV per atom below the crystal."]}, "run_times": {"this_property": ["Our DFT code, r²SCAN single point with density of states (16 atoms, 196 k-points, 1,008-point k-mesh for the density of states): 53 s on 16 vCPUs (AMD EPYC)."]}}